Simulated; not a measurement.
{"material": "amorphous Fe₇₃B₁₇Cr₁₀", "nominal_atomic_percent": {"B": 17.0, "Cr": 10.0, "Fe": 73.0}, "how_its_cells_were_made": "The learned potential PET-OMat-S 1.0 cooled 4 melts of about 100 atoms (starting temperature 2500 to 2600 K) at 69 to 72 K/ps, with its pressure corrected to DFT's, to 45% of their starting temperature, and then to 300 K in a few ps. VASP, in r²SCAN at one k-point, with collinear spin from a ferromagnetic start, then relaxed each glass's atoms and volume at 0 K. So fast a quench leaves more disorder than a real glass has, and the composition may really crystallise or unmix.", "cell": "Number 2 of 4. One cell's values scatter about the glass's.", "atoms_in_the_cell": {"B": 18, "Cr": 10, "Fe": 75}, "structure": {"method": "A learned potential's quench, relaxed in r²SCAN by VASP.", "cubic_cell_side_angstrom": 10.391, "positions_angstrom": {"B": [[3.73, 10.32, 1.49], [9.32, 9.52, 2.1], [3.12, 2.39, 2.86], [6.38, 3.05, 4.7], [1.81, 2.43, 9.14], [9.08, 6.54, 6.98], [5.24, 9.45, 9.17], [5.54, 0.04, 6.21], [6.03, 2.98, 3.05], [9.77, 3.43, 2.27], [4.71, 2.92, 0.2], [8.15, 9.77, 8.06], [3.73, 7.13, 0.08], [2.64, 0.82, 9.25], [3.53, 2.53, 6.41], [0.04, 9.1, 5.29], [7.85, 5.96, 3.95], [9.43, 1.29, 5.74]], "Cr": [[2.7, 8.39, 1.94], [7.15, 5.61, 9.98], [8.05, 1.84, 2.42], [1.54, 3.78, 2.67], [8.3, 4.59, 8.0], [3.67, 7.56, 8.08], [8.43, 1.86, 8.53], [0.46, 5.13, 1.01], [10.08, 10.32, 7.15], [6.38, 4.53, 6.14]], "Fe": [[3.57, 0.55, 5.32], [7.97, 2.7, 5.95], [10.25, 7.53, 1.58], [4.67, 9.64, 3.42], [2.51, 3.93, 10.34], [9.84, 5.33, 3.32], [0.26, 5.32, 7.3], [0.98, 4.68, 5.1], [5.0, 1.49, 2.11], [7.88, 3.92, 3.55], [6.35, 3.84, 1.21], [8.97, 0.5, 0.58], [6.79, 1.71, 0.24], [4.2, 4.68, 7.34], [0.95, 9.96, 0.88], [0.91, 0.52, 5.03], [3.39, 9.21, 10.1], [8.97, 4.91, 5.56], [4.07, 7.03, 3.53], [1.96, 1.27, 7.24], [6.09, 3.38, 8.84], [0.45, 7.62, 7.84], [7.97, 7.55, 8.5], [9.93, 2.77, 4.31], [4.55, 5.11, 9.79], [5.63, 7.56, 9.73], [0.53, 9.14, 3.23], [6.03, 6.16, 7.87], [3.94, 10.28, 7.76], [6.2, 0.77, 8.23], [4.69, 0.79, 10.13], [9.65, 6.26, 9.68], [5.5, 2.15, 6.48], [2.04, 2.57, 4.88], [7.15, 9.73, 9.87], [10.32, 2.81, 6.8], [1.51, 7.57, 10.21], [8.61, 3.65, 0.26], [3.28, 4.91, 4.45], [5.8, 5.09, 3.64], [7.84, 7.95, 0.89], [5.43, 6.3, 1.39], [1.55, 9.54, 8.77], [8.74, 8.53, 6.39], [8.05, 5.77, 1.87], [2.5, 0.47, 3.08], [4.12, 3.96, 1.99], [0.11, 7.07, 5.3], [2.38, 6.49, 6.16], [1.52, 6.5, 3.38], [1.95, 9.17, 6.55], [8.88, 10.39, 4.25], [7.6, 0.39, 6.35], [4.38, 2.84, 4.41], [6.7, 9.07, 4.91], [2.71, 1.76, 0.86], [5.35, 8.97, 1.17], [0.43, 2.51, 0.65], [2.82, 5.84, 1.4], [6.18, 8.74, 7.4], [8.82, 7.92, 3.61], [6.29, 1.01, 4.29], [4.91, 6.53, 5.7], [2.09, 5.74, 8.85], [2.39, 8.64, 4.41], [0.18, 3.83, 9.12], [9.65, 9.01, 9.57], [0.2, 1.21, 2.6], [3.87, 2.5, 8.63], [4.31, 8.72, 5.77], [0.27, 1.12, 9.19], [2.08, 3.79, 7.24], [7.21, 9.84, 2.42], [7.37, 6.81, 5.74], [6.45, 7.46, 3.21]]}}, "density": {"method": "The volume that VASP's r²SCAN gave after the learned potential's quench.", "known_error": "Against 31 measured amorphous metals it was 3% high on average, and its root-mean-square error in a change was 9%.", "g_per_cm3": 7.26}}